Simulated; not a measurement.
{"formula": "Au2SnSb", "space_group": "P4/mmm", "property": "Mössbauer parameters", "of": {"nucleus": "121Sb"}, "method": {"name": "r²SCAN", "program": "dft", "known_error": "In our tests its isomer shifts missed 16 measured ones by 0.5 mm/s on average, and its quadrupole couplings missed 83 measured ones of various elements, three of them Sb's, by 10% in the median."}, "notes": ["The parameters are for atoms at rest. Velocities are for the γ ray of 37.13 keV. The coupling is eQVzz, for the ground level's tabulated quadrupole moment Q of −543 mb (Stone, IAEA, INDC(NDS)-0833, 2021).", "The isomer shift is against InSb, from the density at the nucleus by a straight line that is fitted to the measured shifts of 16 sites. In our tests that line put InSb itself at +0.47 mm/s, and not at zero. How well it ranks similar crystals hasn't been tested.", "Spin–orbit coupling is left out, which can move the gradients at and beside Au, Sn and Sb. In our tests it moved some heavy elements' by next to nothing, and Bi's in Bi₂Se₃ by over half."], "caution": "Some of these results are doubtful; see the notes after them.", "values": {"sites": {"Sb": {"isomer_shift_mm_per_s": -1.87, "quadrupole_coupling_mm_per_s": -1.29, "Vzz_1e21_V_per_m2": 2.94, "asymmetry": 0, "Vzz_axis": "along c (towards a neighbouring Au)"}}}, "structure": {"cell": {"a": 4.025, "c": 5.704}, "sites": [["Au", "1a", 0, 0, 0], ["Au", "1d", 0.5, 0.5, 0.5], ["Sn", "1b", 0, 0, 0.5], ["Sb", "1c", 0.5, 0.5, 0]], "relaxed_in": "r²SCAN", "starting_structure": "a calculated one from the Alexandria database"}, "ground_state": {"method": "r²SCAN", "program": "dft", "energy_above_hull_meV_per_atom": 30, "magnetic_order": "none"}, "notes_on_the_results": {"notes": ["At Sb, a coarser mesh of k-points changes the quadrupole coupling by 0.12 mm/s.", "By Löwdin's projections, Sb's valence shell holds 1.85 s and 3.39 p electrons, of which the p orbital along the axis of Vzz holds 1.10 electrons, and the two across it 1.14 each on average. These counts move charge from anions to cations, so they compare only between sites with like neighbours, and to about 0.03 electron. In our tests an imbalance of under 0.2 electron followed the gradient poorly. In a few test crystals an s electron was worth about −19 mm/s of shift, and a p electron +1.", "The remaining notes are on the crystal's structure and ground state.", "The crystal's relaxation began in space group Pmc2_1 with 8 atoms in the primitive cell, and ended within 0.03 Å of the higher symmetry of space group P4/mmm."]}, "run_times": {"this_property": ["r²SCAN single point with electric field gradients (4 atoms, 10,976 k-points): 17 s on 16 vCPUs (AMD EPYC).", "r²SCAN single point with electric field gradients (4 atoms, 4,000 k-points): 26 s on 4 vCPUs (AMD EPYC).", "r²SCAN single point (4 atoms, 2,268 k-points): 20 s on 4 vCPUs (AMD EPYC).", "Together these used 7.6 vCPU-minutes."]}}